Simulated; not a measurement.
{"material": "amorphous SiSnO₄ on 4H-SiC", "family": "amorphous insulators on GaN and silicon carbide", "design": {"channel": "4H-SiC", "host": "Si", "guest": "Sn", "share": 0.5, "nitrogen": 0}, "what": "one periodic stack of amorphous SiSnO₄ and 4H-SiC(0001), with two interfaces", "formula": "Sn18C120H24O84Si138", "method": "Quenched from the melt with the learned potential PET-MAD, and partly relaxed in r²SCAN with the channel's inner planes held. The barriers use this stack's line-up, HSE06 edges for the channel, and dielectric-dependent PBE0 edges for the vibrating glass. The channel is two mirrored halves, whose backs are capped with hydrogen and face each other across a gap.", "check_against_measurements": {"summary": "Barriers for holes were compared with 18 photoemission values from three groups, mostly of simple oxides on GaN. A change of insulator within one group's values was 0.63 eV off, against 1.03 eV for predicting no change, but among the metal oxides alone it was hardly better than predicting no change. Barriers for electrons failed the same check (1.6 eV off, no better than no change), and oxynitrides, the interface's own dipole and the other properties are unchecked.", "properties": {"barrier for holes": {"bar": "missed, with an error in a change of 0.63 eV, where 0.5 was allowed and predicting no change gives 1.03", "least_change_taken_as_resolved": "0.65 eV"}}, "failed": {"barrier for electrons": "an error in a change of 1.63 eV, against a bar of 0.50 and 1.60 for predicting no change"}}, "known_limit": "Against 12 measured cases on GaN and SiC, ten of this method's conduction edges were within about 0.8 eV, as often high as low. MgO's was about 3 eV too low, and that of an oxide of Al and Ti 1.5 eV too high. So a change in the barrier for electrons between insulators was no better than predicting none.", "caveats": ["By our own rule, a cell is partly crystallised if its cations' strongest Bragg peak is over half a perfect crystal's. Glassy ones have 0.15 to 0.4 of it, and some lie between.", "The hybrid's gaps of these glasses can miss those of real films by about 2 eV either way. Silica's is 9.9 eV against a measured 8.9 (Afanas'ev and Stesmans, 2000), and MgO's barriers on GaN are 2.3 eV for holes and 0.1 for electrons, against a measured 1.2 and 2.8 (Supardan and colleagues, 2019)."], "against_photoemission": "This very pair wasn't compared. In the check's SiO₂ on 4H-SiC, the insulator's conduction edge over the channel's valence edge is 0.13 eV above one group's measured value, and the barrier for holes is 0.88 eV above one group's measured value. This design may miss by another amount.", "quench_ps": 13.8, "partly_crystallised": false, "strongest_bragg_peak_of_the_cations": 0.252, "barriers_ev": {"electrons": null, "holes": null}, "r2scan_gap_at_one_k_point_ev": 0.043, "largest_force_left_ev_angstrom": 0.156, "structure_from_learned_potential": {"lattice_angstrom": [[9.228, 5.328, 0.0], [-9.228, 5.328, 0.0], [0.0, 0.0, 47.621]], "sites_fractional": [["Si", 0.0029, 0.5045, 0.5767], ["Si", 0.1669, 0.8419, 0.5763], ["Si", 0.9976, 0.0025, 0.5756], ["Si", 0.1614, 0.3308, 0.5764], ["Si", 0.3285, 0.6635, 0.5767], ["Si", 0.3372, 0.172, 0.5767], ["Si", 0.5005, 0.5025, 0.5751], ["Si", 0.6653, 0.8342, 0.5748], ["Si", 0.4989, 0.0088, 0.5782], ["Si", 0.6619, 0.3313, 0.5764], ["Si", 0.8296, 0.6675, 0.5747], ["Si", 0.8304, 0.1685, 0.5742], ["C", 0.1667, 0.6713, 0.5628], ["C", 0.3344, 0.0051, 0.5623], ["C", 0.1673, 0.1678, 0.5629], ["C", 0.33, 0.4978, 0.563], ["C", 0.4964, 0.8358, 0.5646], ["C", 0.5, 0.3371, 0.5618], ["C", 0.6644, 0.6681, 0.5606], ["C", 0.8312, 0.001, 0.5615], ["C", 0.665, 0.1675, 0.5619], ["C", 0.8332, 0.5001, 0.5637], ["C", 0.997, 0.8354, 0.5625], ["C", 0.9996, 0.3366, 0.562], ["Si", 0.1668, 0.6677, 0.5232], ["Si", 0.3339, 0.0011, 0.5232], ["Si", 0.1673, 0.1669, 0.5231], ["Si", 0.3324, 0.4991, 0.5231], ["Si", 0.4988, 0.8342, 0.5237], ["Si", 0.4999, 0.3338, 0.5228], ["Si", 0.6663, 0.6668, 0.5221], ["Si", 0.8329, 0.9998, 0.5224], ["Si", 0.6658, 0.1664, 0.5228], ["Si", 0.8333, 0.4995, 0.5233], ["Si", 0.9995, 0.834, 0.5229], ["Si", 0.0002, 0.3343, 0.5227], ["C", 0.1667, 0.5, 0.5095], ["C", 0.3333, 0.8333, 0.5095], ["C", 0.1667, 1.0, 0.5095], ["C", 0.3333, 0.3333, 0.5095], ["C", 0.5, 0.6667, 0.5095], ["C", 0.5, 0.1667, 0.5095], ["C", 0.6667, 0.5, 0.5095], ["C", 0.8333, 0.8333, 0.5095], ["C", 0.6667, 1.0, 0.5095], ["C", 0.8333, 0.3333, 0.5095], ["C", 0.0, 0.6667, 0.5095], ["C", 0.0, 0.1667, 0.5095], ["Si", 0.1667, 0.5, 0.4697], ["Si", 0.3333, 0.8333, 0.4697], ["Si", 0.1667, 1.0, 0.4697], ["Si", 0.3333, 0.3333, 0.4697], ["Si", 0.5, 0.6667, 0.4697], ["Si", 0.5, 0.1667, 0.4697], ["Si", 0.6667, 0.5, 0.4697], ["Si", 0.8333, 0.8333, 0.4697], ["Si", 0.6667, 1.0, 0.4697], ["Si", 0.8333, 0.3333, 0.4697], ["Si", 0.0, 0.6667, 0.4697], ["Si", 0.0, 0.1667, 0.4697], ["C", 0.1667, 0.6667, 0.4565], ["C", 0.3333, 0.0, 0.4565], ["C", 0.1667, 0.1667, 0.4565], ["C", 0.3333, 0.5, 0.4565], ["C", 0.5, 0.8333, 0.4565], ["C", 0.5, 0.3333, 0.4565], ["C", 0.6667, 0.6667, 0.4565], ["C", 0.8333, 0.0, 0.4565], ["C", 0.6667, 0.1667, 0.4565], ["C", 0.8333, 0.5, 0.4565], ["C", 0.0, 0.8333, 0.4565], ["C", 0.0, 0.3333, 0.4565], ["Si", 0.1667, 0.6667, 0.4168], ["Si", 0.3333, 0.0, 0.4168], ["Si", 0.1667, 0.1667, 0.4168], ["Si", 0.3333, 0.5, 0.4168], ["Si", 0.5, 0.8333, 0.4168], ["Si", 0.5, 0.3333, 0.4168], ["Si", 0.6667, 0.6667, 0.4168], ["Si", 0.8333, 0.0, 0.4168], ["Si", 0.6667, 0.1667, 0.4168], ["Si", 0.8333, 0.5, 0.4168], ["Si", 0.0, 0.8333, 0.4168], ["Si", 0.0, 0.3333, 0.4168], ["C", 1.0, 0.5, 0.4037], ["C", 0.1667, 0.8333, 0.4037], ["C", 0.0, 0.0, 0.4037], ["C", 0.1667, 0.3333, 0.4037], ["C", 0.3333, 0.6667, 0.4037], ["C", 0.3333, 0.1667, 0.4037], ["C", 0.5, 0.5, 0.4037], ["C", 0.6667, 0.8333, 0.4037], ["C", 0.5, 1.0, 0.4037], ["C", 0.6667, 0.3333, 0.4037], ["C", 0.8333, 0.6667, 0.4037], ["C", 0.8333, 0.1667, 0.4037], ["Si", 1.0, 0.5, 0.364], ["Si", 0.1667, 0.8333, 0.364], ["Si", 0.0, 0.0, 0.364], ["Si", 0.1667, 0.3333, 0.364], ["Si", 0.3333, 0.6667, 0.364], ["Si", 0.3333, 0.1667, 0.364], ["Si", 0.5, 0.5, 0.364], ["Si", 0.6667, 0.8333, 0.364], ["Si", 0.5, 1.0, 0.364], ["Si", 0.6667, 0.3333, 0.364], ["Si", 0.8333, 0.6667, 0.364], ["Si", 0.8333, 0.1667, 0.364], ["C", 0.1667, 0.6667, 0.3507], ["C", 0.3333, 0.0, 0.3507], ["C", 0.1667, 0.1667, 0.3507], ["C", 0.3333, 0.5, 0.3507], ["C", 0.5, 0.8333, 0.3507], ["C", 0.5, 0.3333, 0.3507], ["C", 0.6667, 0.6667, 0.3507], ["C", 0.8333, 0.0, 0.3507], ["C", 0.6667, 0.1667, 0.3507], ["C", 0.8333, 0.5, 0.3507], ["C", 0.0, 0.8333, 0.3507], ["C", 0.0, 0.3333, 0.3507], ["H", 0.1667, 0.6667, 0.3283], ["H", 0.3333, 0.0, 0.3283], ["H", 0.1667, 0.1667, 0.3283], ["H", 0.3333, 0.5, 0.3283], ["H", 0.5, 0.8333, 0.3283], ["H", 0.5, 0.3333, 0.3283], ["H", 0.6667, 0.6667, 0.3283], ["H", 0.8333, 0.0, 0.3283], ["H", 0.6667, 0.1667, 0.3283], ["H", 0.8333, 0.5, 0.3283], ["H", 0.0, 0.8333, 0.3283], ["H", 0.0, 0.3333, 0.3283], ["Si", 0.0001, 0.5007, 0.0008], ["Si", 0.1662, 0.8324, 0.0004], ["Si", 0.9984, 0.0013, 0.0006], ["Si", 0.1679, 0.3373, 0.0024], ["Si", 0.336, 0.6673, 0.0007], ["Si", 0.3237, 0.164, 0.9985], ["Si", 0.5015, 0.5029, 0.9989], ["Si", 0.668, 0.8342, 0.9996], ["Si", 0.4946, 0.999, 0.9985], ["Si", 0.6663, 0.3325, 0.9987], ["Si", 0.8319, 0.6665, 0.0004], ["Si", 0.8351, 0.1692, 0.999], ["C", 0.1677, 0.6661, 0.0135], ["C", 0.331, 0.002, 0.0131], ["C", 0.1645, 0.1673, 0.0141], ["C", 0.337, 0.5027, 0.0141], ["C", 0.5009, 0.8356, 0.0129], ["C", 0.4965, 0.3312, 0.0112], ["C", 0.667, 0.6673, 0.0135], ["C", 0.8326, 0.0017, 0.0131], ["C", 0.6652, 0.1655, 0.012], ["C", 0.8323, 0.5, 0.0133], ["C", 0.9985, 0.833, 0.0132], ["C", 0.9988, 0.3346, 0.0141], ["Si", 0.167, 0.6665, 0.0529], ["Si", 0.3333, 0.0009, 0.0525], ["Si", 0.1667, 0.1665, 0.0531], ["Si", 0.3347, 0.5009, 0.0531], ["Si", 0.5004, 0.8341, 0.0524], ["Si", 0.499, 0.3325, 0.0518], ["Si", 0.6666, 0.6667, 0.0527], ["Si", 0.833, 0.0004, 0.0526], ["Si", 0.6662, 0.1662, 0.052], ["Si", 0.8329, 0.4998, 0.0527], ["Si", 0.9995, 0.8332, 0.0527], ["Si", 0.9993, 0.3333, 0.0531], ["C", 0.1667, 0.5, 0.066], ["C", 0.3333, 0.8333, 0.066], ["C", 0.1667, 1.0, 0.066], ["C", 0.3333, 0.3333, 0.066], ["C", 0.5, 0.6667, 0.066], ["C", 0.5, 0.1667, 0.066], ["C", 0.6667, 0.5, 0.066], ["C", 0.8333, 0.8333, 0.066], ["C", 0.6667, 1.0, 0.066], ["C", 0.8333, 0.3333, 0.066], ["C", 0.0, 0.6667, 0.066], ["C", 0.0, 0.1667, 0.066], ["Si", 0.1667, 0.5, 0.1057], ["Si", 0.3333, 0.8333, 0.1057], ["Si", 0.1667, 1.0, 0.1057], ["Si", 0.3333, 0.3333, 0.1057], ["Si", 0.5, 0.6667, 0.1057], ["Si", 0.5, 0.1667, 0.1057], ["Si", 0.6667, 0.5, 0.1057], ["Si", 0.8333, 0.8333, 0.1057], ["Si", 0.6667, 1.0, 0.1057], ["Si", 0.8333, 0.3333, 0.1057], ["Si", 0.0, 0.6667, 0.1057], ["Si", 0.0, 0.1667, 0.1057], ["C", 0.1667, 0.6667, 0.119], ["C", 0.3333, 0.0, 0.119], ["C", 0.1667, 0.1667, 0.119], ["C", 0.3333, 0.5, 0.119], ["C", 0.5, 0.8333, 0.119], ["C", 0.5, 0.3333, 0.119], ["C", 0.6667, 0.6667, 0.119], ["C", 0.8333, 0.0, 0.119], ["C", 0.6667, 0.1667, 0.119], ["C", 0.8333, 0.5, 0.119], ["C", 0.0, 0.8333, 0.119], ["C", 0.0, 0.3333, 0.119], ["Si", 0.1667, 0.6667, 0.1586], ["Si", 0.3333, 0.0, 0.1586], ["Si", 0.1667, 0.1667, 0.1586], ["Si", 0.3333, 0.5, 0.1586], ["Si", 0.5, 0.8333, 0.1586], ["Si", 0.5, 0.3333, 0.1586], ["Si", 0.6667, 0.6667, 0.1586], ["Si", 0.8333, 0.0, 0.1586], ["Si", 0.6667, 0.1667, 0.1586], ["Si", 0.8333, 0.5, 0.1586], ["Si", 0.0, 0.8333, 0.1586], ["Si", 0.0, 0.3333, 0.1586], ["C", 1.0, 0.5, 0.1717], ["C", 0.1667, 0.8333, 0.1717], ["C", 0.0, 0.0, 0.1717], ["C", 0.1667, 0.3333, 0.1717], ["C", 0.3333, 0.6667, 0.1717], ["C", 0.3333, 0.1667, 0.1717], ["C", 0.5, 0.5, 0.1717], ["C", 0.6667, 0.8333, 0.1717], ["C", 0.5, 1.0, 0.1717], ["C", 0.6667, 0.3333, 0.1717], ["C", 0.8333, 0.6667, 0.1717], ["C", 0.8333, 0.1667, 0.1717], ["Si", 1.0, 0.5, 0.2115], ["Si", 0.1667, 0.8333, 0.2115], ["Si", 0.0, 0.0, 0.2115], ["Si", 0.1667, 0.3333, 0.2115], ["Si", 0.3333, 0.6667, 0.2115], ["Si", 0.3333, 0.1667, 0.2115], ["Si", 0.5, 0.5, 0.2115], ["Si", 0.6667, 0.8333, 0.2115], ["Si", 0.5, 1.0, 0.2115], ["Si", 0.6667, 0.3333, 0.2115], ["Si", 0.8333, 0.6667, 0.2115], ["Si", 0.8333, 0.1667, 0.2115], ["C", 0.1667, 0.6667, 0.2247], ["C", 0.3333, 0.0, 0.2247], ["C", 0.1667, 0.1667, 0.2247], ["C", 0.3333, 0.5, 0.2247], ["C", 0.5, 0.8333, 0.2247], ["C", 0.5, 0.3333, 0.2247], ["C", 0.6667, 0.6667, 0.2247], ["C", 0.8333, 0.0, 0.2247], ["C", 0.6667, 0.1667, 0.2247], ["C", 0.8333, 0.5, 0.2247], ["C", 0.0, 0.8333, 0.2247], ["C", 0.0, 0.3333, 0.2247], ["H", 0.1667, 0.6667, 0.2472], ["H", 0.3333, 0.0, 0.2472], ["H", 0.1667, 0.1667, 0.2472], ["H", 0.3333, 0.5, 0.2472], ["H", 0.5, 0.8333, 0.2472], ["H", 0.5, 0.3333, 0.2472], ["H", 0.6667, 0.6667, 0.2472], ["H", 0.8333, 0.0, 0.2472], ["H", 0.6667, 0.1667, 0.2472], ["H", 0.8333, 0.5, 0.2472], ["H", 0.0, 0.8333, 0.2472], ["H", 0.0, 0.3333, 0.2472], ["Sn", 0.446, 0.2866, 0.7889], ["Sn", 0.5487, 0.96, 0.7081], ["Si", 0.2842, 0.7258, 0.8569], ["O", 0.2871, 0.1434, 0.9636], ["O", 0.0038, 0.0089, 0.9666], ["Si", 0.981, 0.1627, 0.6224], ["O", 0.5647, 0.0583, 0.7443], ["O", 0.9851, 0.652, 0.9115], ["Si", 0.6638, 0.6701, 0.621], ["O", 0.5259, 0.1392, 0.8564], ["O", 0.8355, 0.5603, 0.6679], ["O", 0.2165, 0.4486, 0.7153], ["O", 0.8169, 0.6704, 0.7981], ["O", 0.9458, 0.9937, 0.8062], ["O", 0.7132, 0.3642, 0.7062], ["O", 0.9957, 0.496, 0.9661], ["O", 0.3648, 0.7569, 0.7048], ["O", 0.6659, 0.8151, 0.609], ["O", 0.6764, 0.8314, 0.9658], ["O", 0.9995, 0.5027, 0.7214], ["O", 0.3435, 0.5104, 0.8087], ["Sn", 0.0428, 0.2998, 0.7359], ["O", 0.7683, 0.7565, 0.7516], ["O", 0.6056, 0.7529, 0.8053], ["O", 0.5007, 0.0377, 0.6119], ["O", 0.4891, 0.6835, 0.9184], ["O", 0.3592, 0.1866, 0.6106], ["O", 0.6842, 0.6824, 0.6544], ["O", 0.6989, 0.5286, 0.9163], ["O", 0.8044, 0.664, 0.6085], ["O", 0.0745, 0.3235, 0.8292], ["Si", 0.1682, 0.578, 0.6314], ["Sn", 0.1778, 0.8957, 0.6509], ["O", 0.0899, 0.1858, 0.9234], ["O", 0.843, 0.1661, 0.6083], ["O", 0.5873, 0.9658, 0.8892], ["Sn", 0.6637, 0.3121, 0.8369], ["Sn", 0.4062, 0.6117, 0.7234], ["O", 0.1616, 0.8597, 0.6091], ["Si", 0.1892, 0.3677, 0.8021], ["O", 0.9504, 0.7737, 0.8467], ["Sn", 0.9932, 0.4555, 0.8435], ["O", 0.6378, 0.3084, 0.6094], ["O", 0.9927, 0.0267, 0.6096], ["Si", 0.8416, 0.7173, 0.6675], ["O", 0.0254, 0.111, 0.7466], ["Si", 0.1299, 0.0854, 0.9427], ["O", 0.6688, 0.6646, 0.8587], ["O", 0.1945, 0.5024, 0.9223], ["O", 0.4142, 0.6949, 0.8599], ["Si", 0.6791, 0.1621, 0.768], ["O", 0.5316, 0.3786, 0.8251], ["O", 0.5683, 0.5793, 0.7156], ["Si", 0.3396, 0.6518, 0.9334], ["Si", 0.4746, 0.0201, 0.8809], ["Si", 0.7089, 0.7436, 0.7194], ["O", 0.8185, 0.4746, 0.8626], ["Si", 0.4894, 0.1758, 0.6296], ["O", 0.7689, 0.7958, 0.9058], ["Sn", 0.8257, 0.654, 0.883], ["O", 0.6327, 0.841, 0.7197], ["O", 0.0243, 0.5137, 0.6111], ["O", 0.1511, 0.9783, 0.9225], ["O", 0.9469, 0.1471, 0.6555], ["O", 0.67, 0.0501, 0.6758], ["Si", 0.7331, 0.3838, 0.6713], ["Sn", 0.6103, 0.8007, 0.8798], ["Sn", 0.7863, 0.7985, 0.826], ["O", 0.9419, 0.4082, 0.9158], ["O", 0.1862, 0.6784, 0.8281], ["Sn", 0.8625, 0.1151, 0.8211], ["O", 0.1771, 0.3486, 0.969], ["O", 0.4406, 0.0782, 0.9091], ["O", 0.1288, 0.8807, 0.7862], ["O", 0.8494, 0.1821, 0.965], ["O", 0.1084, 0.3789, 0.7749], ["Sn", 0.0225, 0.3077, 0.9417], ["O", 0.1413, 0.4853, 0.6607], ["O", 0.7704, 0.9501, 0.849], ["O", 0.5099, 0.5163, 0.9649], ["O", 0.9734, 0.8457, 0.6515], ["O", 0.3714, 0.0609, 0.6551], ["O", 0.8232, 0.6561, 0.9653], ["O", 0.8378, 0.773, 0.6993], ["O", 0.8162, 0.251, 0.842], ["Sn", 0.1425, 0.6312, 0.6889], ["O", 0.8202, 0.2966, 0.7518], ["Sn", 0.0273, 0.719, 0.8114], ["O", 0.8403, 0.322, 0.6635], ["Si", 0.0951, 0.5816, 0.9096], ["O", 0.9241, 0.5032, 0.8091], ["O", 0.6767, 0.3391, 0.9647], ["Sn", 0.3111, 0.9561, 0.939], ["O", 0.2604, 0.7422, 0.9203], ["O", 0.1301, 0.3081, 0.6109], ["O", 0.1649, 0.8243, 0.967], ["O", 0.3213, 0.882, 0.8678], ["O", 0.1312, 0.8076, 0.6923], ["Si", 0.8421, 0.1807, 0.6751], ["Si", 0.4788, 0.6214, 0.7892], ["O", 0.5781, 0.2934, 0.6572], ["Sn", 0.6601, 0.6748, 0.9408], ["O", 0.8967, 0.1975, 0.7071], ["Si", 0.7331, 0.6129, 0.7684], ["O", 0.553, 0.5175, 0.7759], ["O", 0.4155, 0.6647, 0.763], ["O", 0.6104, 0.2343, 0.7901], ["O", 0.3452, 0.6678, 0.9665], ["O", 0.212, 0.727, 0.6486], ["O", 0.3253, 0.149, 0.7609], ["O", 0.4755, 0.9912, 0.9647], ["O", 0.5186, 0.5267, 0.6094], ["O", 0.1343, 0.5854, 0.8752], ["Si", 0.8304, 0.4264, 0.7309], ["O", 0.3076, 0.6296, 0.6106], ["Sn", 0.116, 0.0536, 0.7751], ["Sn", 0.8309, 0.4911, 0.9416], ["O", 0.2288, 0.2374, 0.8016], ["O", 0.7857, 0.5171, 0.7524], ["O", 0.7435, 0.0858, 0.7878]]}, "structure_after_r2scan": {"lattice_angstrom": [[9.228, 5.328, 0.0], [-9.228, 5.328, 0.0], [0.0, 0.0, 47.621]], "sites_fractional": [["Si", 0.0021, 0.4986, 0.5758], ["Si", 0.1684, 0.841, 0.576], ["Si", 0.999, 0.0003, 0.575], ["Si", 0.1616, 0.328, 0.5761], ["Si", 0.3282, 0.6643, 0.5772], ["Si", 0.3384, 0.171, 0.5762], ["Si", 0.5023, 0.5022, 0.5754], ["Si", 0.6666, 0.833, 0.575], ["Si", 0.5006, 0.0074, 0.5775], ["Si", 0.6635, 0.3308, 0.5758], ["Si", 0.8323, 0.6668, 0.5745], ["Si", 0.8314, 0.1662, 0.5738], ["C", 0.1659, 0.6691, 0.563], ["C", 0.335, 0.0033, 0.5621], ["C", 0.1681, 0.1661, 0.5627], ["C", 0.3306, 0.4978, 0.564], ["C", 0.497, 0.834, 0.5649], ["C", 0.5007, 0.3367, 0.5617], ["C", 0.6658, 0.6671, 0.5608], ["C", 0.8314, 0.9986, 0.5614], ["C", 0.6664, 0.1664, 0.5617], ["C", 0.8339, 0.4988, 0.5636], ["C", 0.9984, 0.8338, 0.5623], ["C", 0.9997, 0.3329, 0.5615], ["Si", 0.167, 0.6676, 0.5232], ["Si", 0.3343, 0.0011, 0.523], ["Si", 0.1677, 0.1669, 0.523], ["Si", 0.3327, 0.4993, 0.5234], ["Si", 0.4991, 0.8339, 0.5237], ["Si", 0.5003, 0.3342, 0.5227], ["Si", 0.6667, 0.6668, 0.5222], ["Si", 0.833, 0.9994, 0.5224], ["Si", 0.6665, 0.1666, 0.5227], ["Si", 0.8336, 0.4995, 0.5232], ["Si", 1.0, 0.8339, 0.5228], ["Si", 0.0003, 0.3336, 0.5225], ["C", 0.1667, 0.5, 0.5095], ["C", 0.3333, 0.8333, 0.5095], ["C", 0.1667, 1.0, 0.5095], ["C", 0.3333, 0.3333, 0.5095], ["C", 0.5, 0.6667, 0.5095], ["C", 0.5, 0.1667, 0.5095], ["C", 0.6667, 0.5, 0.5095], ["C", 0.8333, 0.8333, 0.5095], ["C", 0.6667, 1.0, 0.5095], ["C", 0.8333, 0.3333, 0.5095], ["C", 0.0, 0.6667, 0.5095], ["C", 0.0, 0.1667, 0.5095], ["Si", 0.1667, 0.5, 0.4697], ["Si", 0.3333, 0.8333, 0.4697], ["Si", 0.1667, 1.0, 0.4697], ["Si", 0.3333, 0.3333, 0.4697], ["Si", 0.5, 0.6667, 0.4697], ["Si", 0.5, 0.1667, 0.4697], ["Si", 0.6667, 0.5, 0.4697], ["Si", 0.8333, 0.8333, 0.4697], ["Si", 0.6667, 1.0, 0.4697], ["Si", 0.8333, 0.3333, 0.4697], ["Si", 0.0, 0.6667, 0.4697], ["Si", 0.0, 0.1667, 0.4697], ["C", 0.1667, 0.6667, 0.4565], ["C", 0.3333, 0.0, 0.4565], ["C", 0.1667, 0.1667, 0.4565], ["C", 0.3333, 0.5, 0.4565], ["C", 0.5, 0.8333, 0.4565], ["C", 0.5, 0.3333, 0.4565], ["C", 0.6667, 0.6667, 0.4565], ["C", 0.8333, 0.0, 0.4565], ["C", 0.6667, 0.1667, 0.4565], ["C", 0.8333, 0.5, 0.4565], ["C", 0.0, 0.8333, 0.4565], ["C", 0.0, 0.3333, 0.4565], ["Si", 0.1667, 0.6667, 0.4168], ["Si", 0.3333, 0.0, 0.4168], ["Si", 0.1667, 0.1667, 0.4168], ["Si", 0.3333, 0.5, 0.4168], ["Si", 0.5, 0.8333, 0.4168], ["Si", 0.5, 0.3333, 0.4168], ["Si", 0.6667, 0.6667, 0.4168], ["Si", 0.8333, 0.0, 0.4168], ["Si", 0.6667, 0.1667, 0.4168], ["Si", 0.8333, 0.5, 0.4168], ["Si", 0.0, 0.8333, 0.4168], ["Si", 0.0, 0.3333, 0.4168], ["C", 1.0, 0.5, 0.4037], ["C", 0.1667, 0.8333, 0.4037], ["C", 0.0, 0.0, 0.4037], ["C", 0.1667, 0.3333, 0.4037], ["C", 0.3333, 0.6667, 0.4037], ["C", 0.3333, 0.1667, 0.4037], ["C", 0.5, 0.5, 0.4037], ["C", 0.6667, 0.8333, 0.4037], ["C", 0.5, 1.0, 0.4037], ["C", 0.6667, 0.3333, 0.4037], ["C", 0.8333, 0.6667, 0.4037], ["C", 0.8333, 0.1667, 0.4037], ["Si", 1.0, 0.5, 0.364], ["Si", 0.1667, 0.8333, 0.364], ["Si", 0.0, 0.0, 0.364], ["Si", 0.1667, 0.3333, 0.364], ["Si", 0.3333, 0.6667, 0.364], ["Si", 0.3333, 0.1667, 0.364], ["Si", 0.5, 0.5, 0.364], ["Si", 0.6667, 0.8333, 0.364], ["Si", 0.5, 1.0, 0.364], ["Si", 0.6667, 0.3333, 0.364], ["Si", 0.8333, 0.6667, 0.364], ["Si", 0.8333, 0.1667, 0.364], ["C", 0.1667, 0.6667, 0.3507], ["C", 0.3333, 0.0, 0.3507], ["C", 0.1667, 0.1667, 0.3507], ["C", 0.3333, 0.5, 0.3507], ["C", 0.5, 0.8333, 0.3507], ["C", 0.5, 0.3333, 0.3507], ["C", 0.6667, 0.6667, 0.3507], ["C", 0.8333, 0.0, 0.3507], ["C", 0.6667, 0.1667, 0.3507], ["C", 0.8333, 0.5, 0.3507], ["C", 0.0, 0.8333, 0.3507], ["C", 0.0, 0.3333, 0.3507], ["H", 0.1667, 0.6667, 0.3283], ["H", 0.3333, 0.0, 0.3283], ["H", 0.1667, 0.1667, 0.3283], ["H", 0.3333, 0.5, 0.3283], ["H", 0.5, 0.8333, 0.3283], ["H", 0.5, 0.3333, 0.3283], ["H", 0.6667, 0.6667, 0.3283], ["H", 0.8333, 0.0, 0.3283], ["H", 0.6667, 0.1667, 0.3283], ["H", 0.8333, 0.5, 0.3283], ["H", 0.0, 0.8333, 0.3283], ["H", 0.0, 0.3333, 0.3283], ["Si", 0.0018, 0.4992, 0.0011], ["Si", 0.166, 0.8304, 0.0006], ["Si", 0.9994, 0.9999, 0.0006], ["Si", 0.1691, 0.3358, 0.0024], ["Si", 0.3367, 0.6656, 0.001], ["Si", 0.3249, 0.1627, 0.9989], ["Si", 0.5016, 0.5006, 0.9991], ["Si", 0.6688, 0.8331, 0.9995], ["Si", 0.4958, 0.9975, 0.999], ["Si", 0.6666, 0.3304, 0.9989], ["Si", 0.8334, 0.6657, 0.0007], ["Si", 0.8354, 0.1676, 0.999], ["C", 0.1684, 0.6649, 0.0134], ["C", 0.3313, 0.0002, 0.013], ["C", 0.1651, 0.1661, 0.014], ["C", 0.3373, 0.501, 0.014], ["C", 0.5017, 0.8339, 0.0128], ["C", 0.4973, 0.3298, 0.0111], ["C", 0.6676, 0.6659, 0.0133], ["C", 0.8332, 0.0004, 0.0128], ["C", 0.6659, 0.1642, 0.012], ["C", 0.8335, 0.4988, 0.013], ["C", 0.9992, 0.8321, 0.0131], ["C", 0.9998, 0.3331, 0.0139], ["Si", 0.1671, 0.6662, 0.053], ["Si", 0.3331, 0.0006, 0.0526], ["Si", 0.1666, 0.1663, 0.0531], ["Si", 0.3347, 0.5005, 0.0532], ["Si", 0.5007, 0.8338, 0.0525], ["Si", 0.4991, 0.3322, 0.052], ["Si", 0.6667, 0.6666, 0.0527], ["Si", 0.8331, 0.0002, 0.0526], ["Si", 0.6664, 0.1659, 0.0521], ["Si", 0.8332, 0.4996, 0.0528], ["Si", 0.9996, 0.8331, 0.0528], ["Si", 0.9995, 0.3331, 0.0531], ["C", 0.1667, 0.5, 0.066], ["C", 0.3333, 0.8333, 0.066], ["C", 0.1667, 1.0, 0.066], ["C", 0.3333, 0.3333, 0.066], ["C", 0.5, 0.6667, 0.066], ["C", 0.5, 0.1667, 0.066], ["C", 0.6667, 0.5, 0.066], ["C", 0.8333, 0.8333, 0.066], ["C", 0.6667, 1.0, 0.066], ["C", 0.8333, 0.3333, 0.066], ["C", 0.0, 0.6667, 0.066], ["C", 0.0, 0.1667, 0.066], ["Si", 0.1667, 0.5, 0.1057], ["Si", 0.3333, 0.8333, 0.1057], ["Si", 0.1667, 1.0, 0.1057], ["Si", 0.3333, 0.3333, 0.1057], ["Si", 0.5, 0.6667, 0.1057], ["Si", 0.5, 0.1667, 0.1057], ["Si", 0.6667, 0.5, 0.1057], ["Si", 0.8333, 0.8333, 0.1057], ["Si", 0.6667, 1.0, 0.1057], ["Si", 0.8333, 0.3333, 0.1057], ["Si", 0.0, 0.6667, 0.1057], ["Si", 0.0, 0.1667, 0.1057], ["C", 0.1667, 0.6667, 0.119], ["C", 0.3333, 0.0, 0.119], ["C", 0.1667, 0.1667, 0.119], ["C", 0.3333, 0.5, 0.119], ["C", 0.5, 0.8333, 0.119], ["C", 0.5, 0.3333, 0.119], ["C", 0.6667, 0.6667, 0.119], ["C", 0.8333, 0.0, 0.119], ["C", 0.6667, 0.1667, 0.119], ["C", 0.8333, 0.5, 0.119], ["C", 0.0, 0.8333, 0.119], ["C", 0.0, 0.3333, 0.119], ["Si", 0.1667, 0.6667, 0.1586], ["Si", 0.3333, 0.0, 0.1586], ["Si", 0.1667, 0.1667, 0.1586], ["Si", 0.3333, 0.5, 0.1586], ["Si", 0.5, 0.8333, 0.1586], ["Si", 0.5, 0.3333, 0.1586], ["Si", 0.6667, 0.6667, 0.1586], ["Si", 0.8333, 0.0, 0.1586], ["Si", 0.6667, 0.1667, 0.1586], ["Si", 0.8333, 0.5, 0.1586], ["Si", 0.0, 0.8333, 0.1586], ["Si", 0.0, 0.3333, 0.1586], ["C", 1.0, 0.5, 0.1717], ["C", 0.1667, 0.8333, 0.1717], ["C", 0.0, 0.0, 0.1717], ["C", 0.1667, 0.3333, 0.1717], ["C", 0.3333, 0.6667, 0.1717], ["C", 0.3333, 0.1667, 0.1717], ["C", 0.5, 0.5, 0.1717], ["C", 0.6667, 0.8333, 0.1717], ["C", 0.5, 1.0, 0.1717], ["C", 0.6667, 0.3333, 0.1717], ["C", 0.8333, 0.6667, 0.1717], ["C", 0.8333, 0.1667, 0.1717], ["Si", 1.0, 0.5, 0.2115], ["Si", 0.1667, 0.8333, 0.2115], ["Si", 0.0, 0.0, 0.2115], ["Si", 0.1667, 0.3333, 0.2115], ["Si", 0.3333, 0.6667, 0.2115], ["Si", 0.3333, 0.1667, 0.2115], ["Si", 0.5, 0.5, 0.2115], ["Si", 0.6667, 0.8333, 0.2115], ["Si", 0.5, 1.0, 0.2115], ["Si", 0.6667, 0.3333, 0.2115], ["Si", 0.8333, 0.6667, 0.2115], ["Si", 0.8333, 0.1667, 0.2115], ["C", 0.1667, 0.6667, 0.2247], ["C", 0.3333, 0.0, 0.2247], ["C", 0.1667, 0.1667, 0.2247], ["C", 0.3333, 0.5, 0.2247], ["C", 0.5, 0.8333, 0.2247], ["C", 0.5, 0.3333, 0.2247], ["C", 0.6667, 0.6667, 0.2247], ["C", 0.8333, 0.0, 0.2247], ["C", 0.6667, 0.1667, 0.2247], ["C", 0.8333, 0.5, 0.2247], ["C", 0.0, 0.8333, 0.2247], ["C", 0.0, 0.3333, 0.2247], ["H", 0.1667, 0.6667, 0.2472], ["H", 0.3333, 0.0, 0.2472], ["H", 0.1667, 0.1667, 0.2472], ["H", 0.3333, 0.5, 0.2472], ["H", 0.5, 0.8333, 0.2472], ["H", 0.5, 0.3333, 0.2472], ["H", 0.6667, 0.6667, 0.2472], ["H", 0.8333, 0.0, 0.2472], ["H", 0.6667, 0.1667, 0.2472], ["H", 0.8333, 0.5, 0.2472], ["H", 0.0, 0.8333, 0.2472], ["H", 0.0, 0.3333, 0.2472], ["Sn", 0.4412, 0.2419, 0.7875], ["Sn", 0.5476, 0.9203, 0.7072], ["Si", 0.2904, 0.7196, 0.8565], ["O", 0.2892, 0.1402, 0.9635], ["O", 0.0057, 0.0054, 0.9663], ["Si", 0.9813, 0.1549, 0.6219], ["O", 0.5714, 0.0389, 0.7406], ["O", 0.9883, 0.6483, 0.9106], ["Si", 0.6713, 0.671, 0.6214], ["O", 0.5076, 0.1096, 0.857], ["O", 0.8396, 0.5468, 0.6664], ["O", 0.2032, 0.3709, 0.7172], ["O", 0.8064, 0.6205, 0.8008], ["O", 0.9304, 0.9533, 0.8051], ["O", 0.7226, 0.3555, 0.7059], ["O", 0.9992, 0.4928, 0.9657], ["O", 0.3702, 0.7117, 0.7048], ["O", 0.6698, 0.8139, 0.6094], ["O", 0.6783, 0.8296, 0.9654], ["O", 0.0106, 0.5066, 0.7191], ["O", 0.3291, 0.4618, 0.8082], ["Sn", 0.0234, 0.2351, 0.737], ["O", 0.7547, 0.7147, 0.7539], ["O", 0.5935, 0.704, 0.8046], ["O", 0.504, 0.0366, 0.6112], ["O", 0.4892, 0.6754, 0.9185], ["O", 0.3623, 0.1863, 0.6101], ["O", 0.695, 0.6824, 0.6549], ["O", 0.6999, 0.5183, 0.917], ["O", 0.812, 0.667, 0.6086], ["O", 0.0564, 0.27, 0.8297], ["Si", 0.1577, 0.5647, 0.6311], ["Sn", 0.1881, 0.8955, 0.6505], ["O", 0.0878, 0.1815, 0.9233], ["O", 0.8442, 0.16, 0.6079], ["O", 0.5966, 0.9566, 0.8886], ["Sn", 0.6514, 0.2872, 0.8412], ["Sn", 0.381, 0.5471, 0.7229], ["O", 0.1674, 0.862, 0.609], ["Si", 0.1758, 0.3146, 0.8035], ["O", 0.946, 0.7487, 0.8477], ["Sn", 0.9766, 0.4035, 0.8499], ["O", 0.6404, 0.3082, 0.6089], ["O", 0.9939, 0.0194, 0.6093], ["Si", 0.8452, 0.7029, 0.6688], ["O", 0.0115, 0.0494, 0.7451], ["Si", 0.1318, 0.0836, 0.9427], ["O", 0.6638, 0.6382, 0.8598], ["O", 0.1978, 0.4964, 0.9213], ["O", 0.4173, 0.6825, 0.8592], ["Si", 0.6848, 0.1408, 0.7644], ["O", 0.5182, 0.3356, 0.8237], ["O", 0.5635, 0.5586, 0.7145], ["Si", 0.3396, 0.6447, 0.9338], ["Si", 0.4744, 0.0021, 0.8834], ["Si", 0.7073, 0.7171, 0.7213], ["O", 0.8071, 0.4465, 0.8645], ["Si", 0.4938, 0.1751, 0.6285], ["O", 0.7685, 0.7843, 0.9055], ["Sn", 0.8251, 0.6399, 0.8843], ["O", 0.6666, 0.8415, 0.72], ["O", 0.0187, 0.4891, 0.61], ["O", 0.1579, 0.9809, 0.9219], ["O", 0.945, 0.1315, 0.6549], ["O", 0.6606, 0.0263, 0.6746], ["Si", 0.7383, 0.3717, 0.6711], ["Sn", 0.6074, 0.7828, 0.8801], ["Sn", 0.7762, 0.7605, 0.8257], ["O", 0.9465, 0.4055, 0.9149], ["O", 0.2261, 0.7139, 0.8259], ["Sn", 0.8503, 0.0804, 0.8193], ["O", 0.1793, 0.3465, 0.9687], ["O", 0.4505, 0.0703, 0.9111], ["O", 0.0991, 0.8271, 0.7842], ["O", 0.8492, 0.18, 0.9647], ["O", 0.0894, 0.3128, 0.7758], ["Sn", 0.0238, 0.3049, 0.9423], ["O", 0.171, 0.493, 0.6611], ["O", 0.7544, 0.9155, 0.8466], ["O", 0.5095, 0.5105, 0.9648], ["O", 0.9859, 0.842, 0.6573], ["O", 0.3773, 0.0613, 0.6538], ["O", 0.8266, 0.6549, 0.9651], ["O", 0.8363, 0.7312, 0.7022], ["O", 0.7941, 0.2123, 0.8402], ["Sn", 0.1508, 0.632, 0.6883], ["O", 0.8345, 0.2771, 0.7491], ["Sn", 0.0351, 0.6915, 0.8149], ["O", 0.8413, 0.3031, 0.6639], ["Si", 0.1013, 0.5802, 0.909], ["O", 0.9583, 0.482, 0.814], ["O", 0.677, 0.3356, 0.9646], ["Sn", 0.3126, 0.9571, 0.9407], ["O", 0.2593, 0.7349, 0.9213], ["O", 0.1301, 0.3015, 0.6108], ["O", 0.1622, 0.82, 0.9669], ["O", 0.3214, 0.8634, 0.8726], ["O", 0.2103, 0.8365, 0.6924], ["Si", 0.8341, 0.1553, 0.6745], ["Si", 0.4664, 0.5716, 0.7888], ["O", 0.5843, 0.2876, 0.6567], ["Sn", 0.6618, 0.6698, 0.942], ["O", 0.8862, 0.1625, 0.7064], ["Si", 0.7295, 0.5734, 0.7702], ["O", 0.5452, 0.4707, 0.7753], ["O", 0.4045, 0.6122, 0.7619], ["O", 0.6137, 0.2116, 0.7852], ["O", 0.3464, 0.6624, 0.9666], ["O", 0.1324, 0.6852, 0.6476], ["O", 0.3128, 0.1036, 0.7607], ["O", 0.4777, 0.9892, 0.9651], ["O", 0.5253, 0.5281, 0.6099], ["O", 0.1371, 0.5823, 0.8738], ["Si", 0.8447, 0.4147, 0.7298], ["O", 0.3039, 0.6418, 0.6117], ["Sn", 0.1045, 0.0083, 0.7756], ["Sn", 0.8347, 0.4884, 0.9428], ["O", 0.2208, 0.1882, 0.8025], ["O", 0.7946, 0.4903, 0.7536], ["O", 0.7499, 0.0629, 0.7838]]}, "definitions": "The barrier for holes is the channel's valence edge less the insulator's, and that for electrons is the insulator's conduction edge less the channel's. By our own rule, the glass's valence edge passes over one filled level for every 20 anions, which in oxides usually puts it 0.2 to 0.7 eV under the highest, and with nitrogen can put it further. Its conduction edge passes over up to as many empty levels that are spread over fewer than ten atoms.", "notes_on_the_results": {"why_null": "Most of this design's stacks have no gap, so charge can cross their interfaces and pin the line-up. The mean barriers are left null, as are those of each stack with no gap."}, "run_times": ["r²SCAN and HSE06 on the channel's crystal (8 atoms): 8 s on 16 vCPUs (Intel Xeon).", "melt, quench and vibrations of the glass with PET-MAD, 6 runs (114 atoms): 2,376 to 2,597 s each on 4 vCPUs (AMD EPYC).", "r²SCAN relaxation of the glass in the DFT code, 6 runs (114 atoms): 171 to 1,532 s each on 16 vCPUs (AMD EPYC, Intel Xeon).", "levels of the glass in the DFT code, once with HSE06 and twice with dielectric-dependent PBE0, 6 runs (114 atoms): 334 to 746 s each on 16 vCPUs (AMD EPYC, Intel Xeon).", "melt and quench of the insulator on the channel with PET-MAD, 10 runs (288 atoms): 1,012 to 2,187 s each on 16 vCPUs (AMD EPYC, Intel Xeon).", "r²SCAN relaxation of the stack in the DFT code, 10 runs (384 atoms): 265 to 891 s each on 16 vCPUs (AMD EPYC, Intel Xeon)."]}